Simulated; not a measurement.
{"formula": "KRhPbH6", "space_group": "F-43m", "property": "spin–orbit splittings at the band edges", "method": {"name": "r²SCAN with spin–orbit coupling", "program": "dft", "known_error": "In our tests on 11 semiconductors with no atom heavier than tellurium, r²SCAN's split-off energies were typically 5% under the measured ones (in Carrier and Wei, arXiv:cond-mat/0403409), while its gaps are usually too narrow, and its spin splittings have had only one test against measurement (Sakano et al., arXiv:1205.3005)."}, "notes": ["The bands, and so the gap, were made self-consistent with spin–orbit coupling, with no atom moved.", "The remaining notes are on the crystal's structure and ground state.", "The gap in r²SCAN is typically 20 to 30% too narrow, by our tests.", "With spin–orbit coupling a gap in r²SCAN is usually too narrow, so it needn't be nearer the real one than the gap without."], "values": {"r²SCAN_gap_without_the_coupling_eV": 2.24, "r²SCAN_gap_with_the_coupling_eV": 1.97, "valence_top_at": "W", "conduction_bottom_at": "Γ", "valence_spin_splitting_meV": 29, "conduction_spin_splitting_meV": 0, "conduction_spin_splitting_coefficient_α_eV_Å": "under 0.05"}, "structure": {"cell": {"a": 7.673}, "sites": [["K", "4a", 0, 0, 0], ["Rh", "4c", 0.25, 0.25, 0.25], ["Pb", "4b", 0.5, 0.5, 0.5], ["H", "24g", 0.0333, 0.25, 0.25]], "relaxed_in": "r²SCAN", "starting_structure": "a calculated one, made by putting other elements into a structure from the Materials Project or the Crystallography Open Database and relaxing it with the learned potential PET-OMat"}, "ground_state": {"method": "r²SCAN", "program": "dft", "energy_above_hull_meV_per_atom": 52, "magnetic_order": "none"}, "notes_on_the_results": {"notes": ["Without the coupling, neither edge is a threefold level that lies clear of the other bands, so no split-off energy is given.", "Spins at the valence edge: the band's two branches lie 29 meV apart. The edge is a valley away from the k-points at which time reversal makes them meet, so it has no linear coefficient.", "Spins at the conduction edge: the band's two branches lie within 1 meV of each other. Near Γ they have no splitting that is linear in k, or one with a coefficient under 0.05 eV Å."]}, "run_times": {"this_property": ["r²SCAN+SOC single point with band energies (9 atoms, 5×5×5 k-mesh, with a search for the band edges over many further k-points): 9 s on 16 vCPUs (Intel Xeon)."]}}